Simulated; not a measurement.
{"formula": "ScZr2TiN4", "space_group": "P2/m", "property": "Bader charges", "method": {"name": "r²SCAN, with Bader's analysis of the density", "program": "our DFT code", "known_error": "In our tests on over 100 crystals, our DFT code's and VASP's mean charges of an element differed by 0.01 e in the median, and by about 0.3 e at most, in perchlorates, where our DFT code's match a calculation with all the electrons."}, "notes": ["A Bader charge is not an oxidation state: in a salt it's usually smaller, and in an alloy it also counts how the atoms share the space.", "Our own script averages the atoms' charges, and gives any maximum of the density on a bond between two like atoms of a non-metal or metalloid to those atoms.", "Electrons between the atoms, as in an electride, count as an atom's unless the density has a maximum there."], "structure": {"cell": {"a": 5.472, "b": 3.173, "c": 5.494, "beta": 109.5}, "sites": [["Sc", "1a", 0, 0, 0], ["Zr", "1e", 0.5, 0.5, 0], ["Zr", "1g", 0.5, 0, 0.5], ["Ti", "1f", 0, 0.5, 0.5], ["N", "2m", 0.2394, 0, 0.7424], ["N", "2n", 0.2438, 0.5, 0.2526]], "relaxed_in": "r²SCAN", "starting_structure": "a calculated one from the Alexandria database"}, "values": {"mean_charges_e": {"Sc": 1.79, "Zr": 2.04, "Ti": 1.82, "N": -1.92}, "mean_basin_volumes_Å3": {"Sc": 8.6, "Zr": 11.1, "Ti": 8.5, "N": 12.7}}, "ground_state": {"method": "r²SCAN", "program": "our DFT code", "energy_above_hull_meV_per_atom": 49, "magnetic_order": "none"}, "run_times": {"this_property": ["Our DFT code, r²SCAN single point with Bader charges (8 atoms, 960 k-points): 11 s on 16 vCPUs (AMD EPYC)."]}}